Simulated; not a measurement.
{"formula": "Ti2CTe2", "space_group": "P-3m1", "property": "relaxed structure and formation energy", "method": {"name": "r²SCAN+rVV10", "program": "dft", "known_error": "On layered crystals in our tests, it missed measured formation enthalpies by 0.08 eV per atom and volumes by 1.9% on average. Its competing phases and elements may have used any of our builds. Put on one zero, their energies agreed within 0.13 meV per atom in nine of ten, but about one magnetic run in fifty ended in another state."}, "notes": ["A learned potential took the relaxation's first steps, and DFT finished it. No distortion of lower symmetry was looked for, except any that an order of spins or orbitals brings, so the crystal may be unstable against one.", "The values with spin–orbit coupling rest on a further run, with no atom moved. All the others leave it out.", "The hull is built from a list of measured and predicted phases of these elements, in the same method. Most of those were relaxed by a learned potential and then loosely by DFT, which in a few left the potential's cell as it was.", "In our tests the cohesive energies of 22 transition metals missed by 0.4 eV per atom on average, and a compound carries its elements' errors in proportion.", "The states at the Fermi level are averaged over about 0.1 eV.", "Our list of phases has no other structure of this formula, so none was compared."], "values": {"formation_energy_eV_per_atom": -0.77, "energy_above_hull_meV_per_atom": 133, "cohesive_energy_eV_per_atom": 5.28, "band_gap_eV": 0.0, "states_at_fermi_level_per_eV_per_atom": 0.84, "unenhanced_sommerfeld_coefficient_mJ_per_K2_per_mol_of_atoms": 1.99, "density_g_per_cm3": 6.38, "volume_Å3_per_atom": 18.91, "magnetic_order": "none", "formation_energy_with_spin_orbit_eV_per_atom": -0.768, "band_gap_with_spin_orbit_eV": 0.0, "states_at_fermi_level_with_spin_orbit_per_eV_per_atom": 0.85, "dimensions_of_bonding": 2, "is_polar": false, "nearest_neighbours_Å": {"Ti–C": 2.2, "Ti–Te": 2.81}, "neighbours": {"Ti": "3 C at 2.20 Å, 3 Te at 2.81 Å and 3 Ti at 2.91 Å [TiC₃Te₃ octahedron, angles 72 to 97°]", "C": "6 Ti at 2.20 Å", "Te": "3 Ti at 2.81 Å and 6 Te at 3.31 Å"}, "lowest_mixture_of_other_formulas": [{"formula": "TiTe2", "space_group": "P-3m1", "share_of_atoms": 0.6, "formation_energy_eV_per_atom": -0.83, "structure_is_from": "the Materials Project"}, {"formula": "TiC", "space_group": "Fm-3m", "share_of_atoms": 0.4, "formation_energy_eV_per_atom": -1.013, "structure_is_from": "the Materials Project"}], "energy_above_that_mixture_meV_per_atom": 133}, "structure": {"cell": {"a": 3.31, "c": 9.965}, "sites": [["Ti", "2d", "1/3", "2/3", 0.1098], ["C", "1a", 0, 0, 0], ["Te", "2d", "1/3", "2/3", 0.6834]], "relaxed_in": "r²SCAN+rVV10", "before_relaxation": {"source": "a calculated one from the Alexandria database", "space_group": "P-3m1", "cell": {"a": 3.312, "c": 10.54}, "sites": [["Ti", "2d", "1/3", "2/3", 0.1038], ["C", "1a", 0, 0, 0], ["Te", "2d", "1/3", "2/3", 0.6971]]}}, "notes_on_the_results": {"notes": ["Through its 3 C and 3 Te, Ti shares edges with 9 Ti, and corners with 3 Ti (Ti–C–Ti 180°).", "The strongest bonds, judged by their lengths, form layers, and the shortest contact between those is Te–Te at 4.12 Å.", "The formation energy is relative to ω-Ti (lower in r²SCAN+rVV10 than its usual form), graphite and trigonal Te.", "No lower state came from starting with parallel or opposed spins."]}, "run_times": {"relaxation_and_ground_state": ["The learned potential PET-MAD, first guess at the structure, which DFT may not use (5 atoms): 12 s on 4 vCPUs (AMD EPYC).", "r²SCAN+rVV10 single point, 8 runs: from 6 s (5 atoms, 432 k-points, light settings) to 19 s (5 atoms, 432 k-points, spin-polarised, light settings) on 4 vCPUs (Intel Xeon), summing to 82 s.", "r²SCAN+rVV10 single point, 2 runs (10 atoms, spin-polarised, light settings): 9 s (288 k-points) and 14 s (216 k-points) on 16 vCPUs (Intel Xeon).", "r²SCAN+rVV10 relaxation (5 atoms, 484 k-points, 7 steps): 23 s on 4 vCPUs (Intel Xeon).", "r²SCAN+rVV10 relaxation (5 atoms, 900 k-points, 6 steps): 16 s on 16 vCPUs (Intel Xeon).", "r²SCAN+rVV10 single point with band energies (5 atoms, 576 k-points, bands at 298 k-points): 7 s on 16 vCPUs (Intel Xeon).", "r²SCAN+rVV10 single point with density of states (5 atoms, 225 k-points, 1,800-point k-mesh for the density of states): 14 s on 4 vCPUs (Intel Xeon).", "r²SCAN+rVV10+SOC single point with density of states (5 atoms, 225 k-points, 1,800-point k-mesh for the density of states): 18 s on 16 vCPUs (Intel Xeon).", "Together these used 26 vCPU-minutes."]}}